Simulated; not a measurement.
{"formula": "Zr6PdGa", "space_group": "Pm-3", "property": "magnetic moments under pressure", "method": {"name": "r²SCAN, from cells of slightly less and more volume with the shape and atoms relaxed, at 0 K", "program": "dft", "known_error": "In our tests of r²SCAN on three strongly magnetic metals, the net moment's fall with pressure was within 12% of the measured one in two of them, but three times too small in YFe₂, and in 29 crystals whose d ln m/d ln V was 1 or more, another meta-GGA found no magnetic order in half, and typically differed by a factor of two in the rest."}, "caution": "The crystal's structure or ground state is in some doubt; see the notes after the results.", "structure": {"cell": {"a": 5.477}, "sites": [["Zr", "6f", 0.2479, 0, 0.5], ["Pd", "1a", 0, 0, 0], ["Ga", "1b", 0.5, 0.5, 0.5]], "relaxed_in": "r²SCAN", "starting_structure": "a calculated one from the Alexandria database"}, "values": {"log_moment_slope_with_log_volume": null, "hydrostatic_bulk_modulus_GPa": 109}, "ground_state": {"method": "r²SCAN", "program": "dft", "energy_above_hull_meV_per_atom": 60, "magnetic_order": "ferromagnetic", "kind_of_order_is_decided_in_this_method": false}, "notes_on_the_results": {"notes": ["With 2% less and more volume (steps of 0.02 in ln V), and the shape and atoms relaxed, in the same magnetic order, the pressure changes by +2.25 and −2.10 GPa, which is a bulk modulus of 109 GPa.", "The moments are lost when squeezed, so no slope is given. From the squeezed cell to the stretched one, the integral of the spin density's size is 0.000, 0.055 and 0.076 μB per atom.", "The remaining notes are on the crystal's structure and ground state.", "DFT often gives a metal weak moments that the real one lacks, so this one's may not be real."]}, "run_times": {"this_property": ["r²SCAN relaxation in a fixed cell, 4 runs (8 atoms, 9×9×9 k-mesh, spin-polarised): from 19 s to 32 s (both of those: 3 steps) on 16 vCPUs (Intel Xeon), summing to 98 s."]}}